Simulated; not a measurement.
{"what": "the O 1s, Ti 2p and N 1s XPS lines at a defect", "defect": "O in place of N", "place": "4.2 Å inside the electrode from interface 1", "stack": "amorphous HfO₂ and amorphous SiO₂ between TiN(001) electrodes with 1.7 more O per nm²", "series": ["XPS lines: O in place of N, in a stack of amorphous HfO₂ and amorphous SiO₂ between TiN(001) electrodes with 1.7 more O per nm², by its depth"], "model": "The clean cell has 311 atoms and an area of 116 Å², with sides of 10.8 and 10.8 Å. It repeats the electrode and the oxide with no vacuum, so it's a shorted capacitor with two interfaces, whose outer planes of metal are 23.0 Å apart. The amorphous HfO₂ lies at interface 1 and reaches 12.2 Å from it, and the amorphous SiO₂ at interface 2. The electrode is 5 atomic planes of rock-salt TiN(001). It has r²SCAN's lattice. The oxide has 2 O atoms beyond its formula for each interface. So thin a glass lies partly in layers along the electrodes. The clean stack has fields of its own, which a charged defect feels: its bands fall towards the boundary between the oxides from both sides, by about 1.2 eV through the SiO₂. The learned potential PET-MAD melted the oxide and cooled it over 19 ps to its bulk's density, with springs that kept the electrode whole, the silica fully bonded and the layers from mixing. r²SCAN took the lowest of 3 such stacks, tried 56 local disturbances on it (none of the last round lowered it by over 0.06 eV), and relaxed its atoms and period. It is one model, and a real interface has many structures. A barrier comes from a straight line through the oxide's inner potentials, extended towards the metal, though in a glass they can bend. ", "method": "XPS binding energies by ΔSCF in VASP 6.6.1, with plane waves to 420 eV and PAW potentials, in the meta-GGA r²SCAN, the meta-GGA LAK and the GGA PBEsol, each self-consistent. A binding energy is the total energy with one core electron taken from one atom, less the ground state's, with the atoms held. The valence electrons relax about the hole. The hole is spherical and has no spin, and the other core electrons are frozen, so there are no multiplets, spin–orbit splittings, satellites or widths. The structures were relaxed beforehand in our DFT code's r²SCAN. The runs have the one k-point (¼, ¼, 0), 0.2 eV of Gaussian smearing and no spin. The electron goes to the Fermi level, so the cell stays neutral. The hole's periodic images are removed by this study's own model of a Gaussian charge between grounded plates, with the oxide's calculated optical permittivity. The metal's electrons screen the hole, partly on its own atom, whose gain is counted in the bands within about 1 eV of the Fermi level. Holes are made only in the metal and within about 5.5 Å of it, since in so small a cell a further one and its images can pull the oxide's conduction band down to the Fermi level. The defect has the lowest form that a search found near its site, from starts that were built by rule or proposed by learned potentials. It's named as it was built, and its bonds show what it became. Only a few of the added and near atoms have a hole. Most near ones were picked for a bond to an added atom or for the largest change of their potential in our DFT code, so they aren't typical. The Fermi level sets its charge. Its own images are removed by that model too, with the static permittivity and a charge that is fitted to the far atoms' levels. The PAW files are Hf_sv_GW, N, O, Si_GW and Ti_sv. Where mixing didn't settle, a run went on by direct minimisation, and any error from FEXCP is that first try's.", "known_errors": "Against measurements, this study's HSE06 values (r²SCAN's at metals) were off on average by 0.32 eV (28.4%) in 55 shifts of atoms at interfaces or defects (with the right sign in 50 of the 51 of 0.3 eV or more), 0.33 eV (12.1%) in 16 shifts between layers (with the right sign in 16 of the 16 of 0.3 eV or more) and 0.42 eV (42% of a typical shift of 1 eV) in 38 lines counted from another element's or from a metal's Fermi level. Our marks are 25% with nine right signs in ten for each of the first two groups, and 0.5 eV for the third. By those, the first misses. Without GeO₂'s values, whose miss led us to change Ge's PAW file, the first group was 0.29 eV (26.6%) off, and the first misses. 49 more measured values have no calculated one. A measured peak's assignment to a bonding is itself often inferred, and some were measured on another shell, as Ga's and Ge's 3d. Of the shifts in the first two groups, O's 12 were 0.50 eV (32.1%) off. As a test of the frozen core, HSE06's shifts between gas molecules were set against all-electron ΔSCF in PySCF: O 1s was, on average over 15 shifts, 0.02 eV (1%) off; Ti 2p was, in one shift, 0.29 eV (7%) too large; N 1s was, on average over 5 shifts, 0.07 eV (2%) off. The oxide's binding energies include this model's interface dipole, and are probably too high: against 18 measurements, such stacks' barriers for electrons in our DFT code's HSE06 were 0.8 eV off on average (25%) with oxidised interfaces and 1.3 eV (42%) with stoichiometric ones, mostly too low. In r²SCAN, in two stacks on Ru, a 4 × 4 mesh of k-points lowered the metal's line by 0.12 to 0.13 eV, which can be most of a metal atom's shift, and six of the oxide's by up to 0.06 eV (6% of a shift of 1 eV). In four stacks, twice the area moved eight of the oxide's lines by −0.07 to +0.12 eV. It raised most those whose hole draws part of an electron into the oxide, as happens where the barrier is low. ", "notes": ["The clean stack has fields of its own, which a charged defect feels: its bands fall towards the boundary between the oxides from both sides, by about 1.2 eV through the SiO₂. "], "conventions": "A shift is positive where the binding energy is higher, and counts from a layer's mean line in the clean stack: O 1s from that of the amorphous HfO₂ and Ti 2p and N 1s from that of the electrode. A mean line is that of the layer's regular inner atoms, with their mean initial state and the mean screening of up to three of them. In the oxide they are those 3 to 5.5 Å from the metal, which screens them more than it would a thick film, and so unevenly that this zero is uncertain by a few tenths of an eV. A shift's initial-state part is that of the core's Kohn–Sham level in the ground state, and its final-state part is the rest, which comes from how the hole is screened. Each binding energy is calculated as a difference from the same line in a gas, and put on an absolute scale by the measured O 1s at 539.9 eV in H₂O (as given in Huang, J. Chem. Theory Comput., 20, 7990, 2024), Ti 2p₃/₂ at 465.4 eV in TiCl₄ (as given in Kahk, Faraday Discuss., 236, 364, 2022) and N 1s at 405.56 eV in NH₃ (as given in Huang, J. Chem. Theory Comput., 20, 7990, 2024). A shift uses no measured value. Bader charges are our DFT code's, in r²SCAN, without the hole. Atoms keep their numbers in the clean stack. A depth counts from the plane that divides two layers, which an interface's own atoms can lie on either side of. Added atoms follow the last. A change is an atom's binding energy with the defect, less its own in the clean stack. Places in Å count from the defect's centre, with z across the layers.", "mean_lines_of_the_clean_stack": [{"line": "Ti 2p", "layer": "electrode", "inner_atoms": 13, "of_which_a_hole_counts_in_the_mean": 1, "shift_eV": "the zero", "Ti 2p₃/₂ binding energy from the Fermi level, eV": {"r²SCAN": 455.13, "LAK": 455.0, "PBEsol": 455.57}, "standard_deviation_of_their_initial_state_shifts_in_PBEsol_eV": 0.04}, {"line": "N 1s", "layer": "electrode", "inner_atoms": 13, "of_which_a_hole_counts_in_the_mean": 1, "shift_eV": "the zero", "N 1s binding energy from the Fermi level, eV": {"r²SCAN": 397.18, "LAK": 397.12, "PBEsol": 397.4}, "standard_deviation_of_their_initial_state_shifts_in_PBEsol_eV": 0.04}, {"line": "O 1s", "layer": "amorphous HfO₂", "inner_atoms": 14, "of_which_a_hole_counts_in_the_mean": 3, "shift_eV": "the zero", "O 1s binding energy from the Fermi level, eV": {"r²SCAN": 531.36, "LAK": 531.4, "PBEsol": 531.33}, "standard_deviation_of_their_initial_state_shifts_in_PBEsol_eV": 0.29, "part of the line that is screening by the other layers, in the continuum model, eV": -0.28}, {"line": "O 1s", "layer": "amorphous SiO₂", "inner_atoms": 12, "of_which_a_hole_counts_in_the_mean": 3, "shift_eV": {"r²SCAN": 1.3, "LAK": 1.36, "PBEsol": 1.25}, "O 1s binding energy from the Fermi level, eV": {"r²SCAN": 532.67, "LAK": 532.76, "PBEsol": 532.59}, "standard_deviation_of_their_initial_state_shifts_in_PBEsol_eV": 0.3, "part of the line that is screening by the other layers, in the continuum model, eV": -0.7}], "the_same_atoms_in_the_clean_stack": [{"atom": "Ti44", "place": "2.2 Å into the electrode from the electrode's outer plane at interface 2", "bonds_angstrom": {"N32": 2.074, "N62": 2.078, "N39": 2.121, "N33": 2.123, "N10": 2.142, "N40": 2.163}, "bader_charge": 1.81, "Ti 2p shift, eV": {"r²SCAN": -0.11, "LAK": -0.11, "PBEsol": -0.12}, "parts_of_PBEsol's_shift_eV": {"initial_state": -0.14, "final_state": 0.02}, "Ti 2p₃/₂ binding energy from the Fermi level, eV": {"r²SCAN": 455.02, "LAK": 454.89, "PBEsol": 455.46}}, {"atom": "N91", "place": "2.1 Å into the electrode from the electrode's outer plane at interface 1", "bonds_angstrom": {"Ti125": 2.081, "Ti95": 2.11, "Ti102": 2.119, "Ti73": 2.123, "Ti96": 2.127, "Ti101": 2.133}, "bader_charge": -1.84, "N 1s shift, eV": {"r²SCAN": 0.05, "LAK": 0.05, "PBEsol": 0.04}, "parts_of_PBEsol's_shift_eV": {"initial_state": 0.0, "final_state": 0.04}, "N 1s binding energy from the Fermi level, eV": {"r²SCAN": 397.22, "LAK": 397.17, "PBEsol": 397.44}}], "with_the_defect": [{"place": "4.2 Å into the electrode from the electrode's outer plane at interface 1", "new_bonds_angstrom": {"Ti44–O312": 2.14, "Ti66–O312": 2.2, "Ti67–O312": 2.2, "Ti73–O312": 2.21, "Ti74–O312": 2.23, "Ti96–O312": 2.15}, "atoms_with_a_hole": [{"atom": "O312", "which": "added", "place": "4.2 Å into the electrode from the electrode's outer plane at interface 1", "bonds_angstrom": {"Ti44": 2.142, "Ti96": 2.155, "Ti66": 2.196, "Ti67": 2.205, "Ti73": 2.208, "Ti74": 2.226}, "bader_charge": -1.47, "O 1s shift, eV": {"r²SCAN": 0.17, "LAK": 0.13, "PBEsol": 0.24}, "parts_of_PBEsol's_shift_eV": {"initial_state": 1.03, "final_state": -0.79}, "O 1s binding energy from the Fermi level, eV": {"r²SCAN": 531.53, "LAK": 531.53, "PBEsol": 531.57}}, {"atom": "Ti44", "which": "bonded to the added O", "place": "2.1 Å into the electrode from the electrode's outer plane at interface 2", "bonds_angstrom": {"N10": 2.077, "N32": 2.077, "N39": 2.118, "N33": 2.119, "O312": 2.142, "N40": 2.151}, "bader_charge": 1.81, "Ti 2p shift, eV": {"r²SCAN": -0.12, "LAK": -0.13, "PBEsol": -0.13}, "parts_of_PBEsol's_shift_eV": {"initial_state": -0.08, "final_state": -0.05}, "Ti 2p₃/₂ binding energy from the Fermi level, eV": {"r²SCAN": 455.01, "LAK": 454.87, "PBEsol": 455.44}, "change_eV": {"r²SCAN": -0.01, "LAK": -0.02, "PBEsol": -0.02}, "parts_of_PBEsol's_change_eV": {"initial_state": 0.06, "final_state": -0.08}}, {"atom": "N91", "which": "3.0 Å from the defect's centre", "place": "2.1 Å into the electrode from the electrode's outer plane at interface 1", "bonds_angstrom": {"Ti125": 2.087, "Ti95": 2.099, "Ti102": 2.109, "Ti73": 2.12, "Ti96": 2.121, "Ti101": 2.133}, "bader_charge": -1.85, "N 1s shift, eV": {"r²SCAN": 0.15, "LAK": 0.15, "PBEsol": 0.14}, "parts_of_PBEsol's_shift_eV": {"initial_state": 0.09, "final_state": 0.05}, "N 1s binding energy from the Fermi level, eV": {"r²SCAN": 397.33, "LAK": 397.27, "PBEsol": 397.54}, "change_eV": {"r²SCAN": 0.1, "LAK": 0.1, "PBEsol": 0.09}, "parts_of_PBEsol's_change_eV": {"initial_state": 0.08, "final_state": 0.01}}], "near_atoms_angstrom": {"O312": [0.0, 0.0, 0.0], "Ti44": [0.02, 0.0, -2.14], "Ti96": [-0.01, 0.0, 2.15], "Ti66": [2.16, 0.42, 0.03], "Ti67": [-0.44, 2.16, -0.02], "Ti73": [0.42, -2.17, -0.02], "Ti74": [-2.18, -0.43, -0.02], "N85": [-0.42, 2.07, 2.08], "N92": [-2.09, -0.41, 2.08], "N91": [0.4, -2.08, 2.1], "N56": [1.65, 2.48, 0.0], "N84": [2.06, 0.41, 2.12], "N61": [2.48, -1.66, 0.01], "N39": [0.41, -2.08, -2.1], "N33": [-0.42, 2.08, -2.11], "N32": [2.06, 0.4, -2.13], "N40": [-2.08, -0.42, -2.11]}, "PBEsol's initial-state changes of the near atoms' lines, with no hole, eV": {"Ti44 2p": 0.06, "Ti96 2p": 0.07, "Ti66 2p": 0.02, "Ti67 2p": 0.03, "Ti73 2p": 0.03, "Ti74 2p": 0.01, "N85 1s": 0.08, "N92 1s": 0.07, "N91 1s": 0.08, "N56 1s": 0.04, "N84 1s": 0.06, "N61 1s": 0.04, "N39 1s": 0.05, "N33 1s": 0.04, "N32 1s": 0.04, "N40 1s": 0.05}}], "agreement_of_the_functionals_on_the_changes": {"margin": 0.1, "all methods": {"on_each_atom's_sign": {"agree": 0, "disagree": 0, "too_close_to_tell": 2}, "on_each_pair's_order": {"agree": 1, "disagree": 0}}, "LAK against r²SCAN": {"on_each_atom's_sign": {"agree": 0, "disagree": 0, "too_close_to_tell": 2}, "on_each_pair's_order": {"agree": 1, "disagree": 0}, "mean_difference": -0.005, "mean_absolute_difference_as_percent_of_the_mean_size": null, "mean_absolute_difference_in_changes_between_atoms_as_percent_of_their_mean_size": 9.1}, "PBEsol against r²SCAN": {"on_each_atom's_sign": {"agree": 0, "disagree": 0, "too_close_to_tell": 2}, "on_each_pair's_order": {"agree": 1, "disagree": 0}, "mean_difference": -0.01, "mean_absolute_difference_as_percent_of_the_mean_size": null, "mean_absolute_difference_in_changes_between_atoms_as_percent_of_their_mean_size": 0.0}}, "median minutes for one hole on 32 CPUs, with each functional starting from the last one's orbitals": {"PBEsol": 22.7, "r²SCAN": 12.5, "LAK": 12.8}, "run_times": ["single points of the ground state in VASP, in PBEsol, then r²SCAN, then LAK, 2 runs (311 atoms): 2,135 to 5,241 s each on 32 vCPUs (AMD EPYC).", "single points with a core hole in VASP, in PBEsol, then r²SCAN, then LAK, 13 runs (311 atoms): 1,447 to 6,533 s each on 32 vCPUs (AMD EPYC, Intel Xeon)."]}